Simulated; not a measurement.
{"formula": "CuSe2Cl", "space_group": "P2_1/c", "property": "spin–orbit splittings at the band edges", "method": {"name": "r²SCAN with spin–orbit coupling", "program": "dft", "known_error": "In our tests on 11 semiconductors with no atom heavier than tellurium, r²SCAN's split-off energies were typically 5% under the measured ones (in Carrier and Wei, arXiv:cond-mat/0403409), while its gaps are usually too narrow, and its spin splittings have had only one test against measurement (Sakano et al., arXiv:1205.3005)."}, "notes": ["The bands, and so the gap, were made self-consistent with spin–orbit coupling, with no atom moved.", "The crystal has an inversion, which with time reversal keeps every level twofold, so no band's spins are split.", "Coordinates of k are in the reciprocal axes of the conventional cell.", "The remaining notes are on the crystal's structure and ground state.", "r²SCAN+rVV10 puts Cu's and Ag's filled d levels too high, so such a compound's gap is typically 0.6 to 1.1 eV too narrow, and can close."], "values": {"r²SCAN_gap_without_the_coupling_eV": 0.71, "r²SCAN_gap_with_the_coupling_eV": 0.7, "valence_top_at": "near k = (0.42, 0, −0.58)", "conduction_bottom_at": "Γ", "valence_spin_splitting_meV": 0, "valence_spin_splitting_coefficient_α_eV_Å": 0, "conduction_spin_splitting_meV": 0, "conduction_spin_splitting_coefficient_α_eV_Å": 0}, "measured": ["Measured: band gap 1.45 eV.", "Measured: optical gap 1.6 eV (single crystal, 298 K, spectral reflectance)."], "structure": {"cell": {"a": 7.678, "b": 4.799, "c": 11.316, "beta": 116.76}, "sites": [["Cu", "4e", 0.1773, 0.1661, 0.2478], ["Se", "4e", 0.2948, -0.0004, 0.6494], ["Se", "4e", 0.4231, 0.6716, 0.846], ["Cl", "4e", 0.0943, 0.0828, 0.8872]], "relaxed_in": "r²SCAN+rVV10", "starting_structure": "a calculated one from the Materials Project"}, "ground_state": {"method": "r²SCAN+rVV10", "program": "dft", "energy_above_hull_meV_per_atom": 0, "magnetic_order": "none"}, "notes_on_the_results": {"notes": ["Without the coupling, neither edge is a threefold level that lies clear of the other bands, so no split-off energy is given."]}, "run_times": {"this_property": ["r²SCAN single point (16 atoms, 24 k-points): 21 s on 4 vCPUs (AMD EPYC).", "r²SCAN single point (16 atoms, 96 k-points): 13 s on 16 vCPUs (AMD EPYC).", "r²SCAN single point with band energies, 3 runs (16 atoms, 72 k-points): from 10 s (bands at 21 k-points) to 20 s (bands at 120 k-points) on 16 vCPUs (AMD EPYC), summing to 41 s.", "r²SCAN+SOC single point with band energies (16 atoms, 48 k-points, with a search for the band edges over many further k-points): 27 s on 16 vCPUs (AMD EPYC).", "Together these used 23 vCPU-minutes."]}}